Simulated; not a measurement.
{"film": "amorphous In–Ga oxide (In:Ga = 1:5)", "defect": "an oxygen vacancy", "method": "Plane-wave PAW DFT in VASP 6.6.1, with the potentials In_d, Ga_d_GW, Zn, O and H, at 450 eV, in a periodic amorphous cell of about 72 metal atoms, made self-consistent at the one k-point (¼, ¼, ¼). Each run begins with a rough one in PBEsol, which in a charged cell gives a BRMIX warning, as it starts from neutral atoms. Every run is a single point at a structure that r²SCAN relaxed in our DFT code, in a cell that a learned potential had quenched. A defect's structure is a minimum from a search about one site. It needn't be the lowest there, nor its charge the stable one. The cell has one defect for about 100 O, and a uniform background cancels any charge. Its O are matched to the perfect film's by the least movement, which also names any vacant site, and a distance from the defect is from the nearest of that site and its H. r²SCAN and LAK are meta-GGAs, and HSE06 is a screened hybrid. A shift is a core electron's binding energy, as XPS sees it, less its element's mean in the perfect cell. An initial-state shift has no hole, and is that of the depth of r²SCAN's 1s level, for the metals too. A shift with the hole comes from the cost in total energy of taking an electron from one atom's O 1s, In 3d, Ga 2p or Zn 2p shell and out of the cell, while the valence electrons relax, without spin, and the atoms and the other core electrons are held. That cost less the 1s level's depth is set against its mean over eight O, or two atoms of that metal, drawn at random from the perfect cell, and the difference is added to the initial-state shift. A defect's cell is aligned with the perfect one on the levels of the half of the atoms that lie furthest from the defect. The atoms described are any hydroxyl's O, the nearest metal to any H on metal and, where electrons are trapped, the nearby metal or pair of metals whose spheres gain most s electrons in r²SCAN. Beside an H, those must also match the metals that hold the electrons in our DFT code. If that leaves no O or no metal, the most changed one is added, which is that within 4 Å whose 1s level the defect moves most, up or down. In, Ga and Zn count as bonded to O within 2.65, 2.35 and 2.5 Å, and to H within 2.45, 2.2 and 2.25, and H to O within 1.3.", "film's_making": "The film is modelled by 8 cubic, periodic and stoichiometric cells of 180 atoms, with no surface and no hydrogen of their own. A learned potential cooled each from a melt, at 10 K/ps from 1,900 to 700 K, at no pressure. r²SCAN relaxed the cells to zero pressure, though a cube keeps a shear stress of about 1 GPa, and aged them: it put a vacancy (neutral, and +2) or a proton at each O, or a hydride beside each metal atom, relaxed, undid that and relaxed again, and kept any form that was over 0.04 eV lower with no O–O or metal–metal bond. A wider search can still find lower ones. A sputtered or ALD film isn't made so, and its structure may differ.", "known_errors": "An initial-state shift can have the wrong sign beside a defect: in our first 450 or so defects, r²SCAN's hole added 0.4 to 1.0 eV at a hydroxyl, and took 0.3 to 1.0 eV from a metal with trapped electrons, 0.2 ± 0.1 from a hydride's metal and 0.1 ± 0.2 from an O beside a vacancy. Beside a charged defect that was alone, with no free carriers, the shifts would be roughly 0.2 eV higher for each positive charge and lower for each negative one, which can be 100% of them, and that isn't added. The few drawn atoms leave the zero of the shifts with a hole unsure by about 0.04 eV, or 8% of a shift of 0.5 eV. In five defects' cells, a cutoff of 600 eV or four k-points moved r²SCAN's shifts by at most 0.01 eV, or 2% of their mean size. Between gases, such shifts were within about 5% of those of PySCF with all electrons, though each metal had only two or three gases. No larger cell was tried, and no second code has repeated a film.", "lab_check": "Against hydroxyls' measured O 1s shifts in eight crystalline hydroxides and oxyhydroxides, r²SCAN's were 14% (0.16 eV) off on average, mostly too small, which passes our bar of 25%. LAK's and HSE06's were 12% off. In amorphous InGaZnO₄, ZnGa₂O₄ and ZnAl₂O₄, seven separations of O 1s from a metal's line, less the same in that metal's own oxide, were 92% (0.23 eV) off in r²SCAN, which misses that bar, though the sources themselves scatter by 0.1 to 0.3 eV. The shifts of metal–metal bonds in GaSe and InSe had the right sign and were 33% too small, but are too few for a test. No shift at a vacancy or a hydride was checked.", "series": "XPS shifts: oxygen vacancies in amorphous In–Ga oxide (In:Ga = 1:5)", "cell": {"name": "cell 2, site 98", "atoms_with_no_defect": "In12 Ga60 O108", "side_Å": 12.98, "film's_density_g/cm³": 5.5}, "charge": "0", "metals_about_the_vacant_site_in_the_perfect_film": "Ga3", "atoms_within_4_Å_of_the_defect_or_described_below,_by_their_numbers_in_this_cell,_xyz_in_Å": "the vacant site: 0.00 0.00 0.00; Ga 38: -0.87 -0.76 0.91; O 77: 1.76 0.25 0.41; Ga 66: -0.60 -0.87 -1.51; Ga 62: 0.95 1.90 0.22; O 81: -0.44 0.00 2.57; O 178: -2.56 0.43 0.51; O 161: -1.27 0.79 -2.23; O 95: -0.65 2.90 -0.10; O 79: 0.23 -2.81 -1.09; O 72: 0.75 -1.08 -2.86; O 82: -1.02 -2.54 1.59; O 119: 1.45 1.41 -2.44; Ga 41: -2.16 2.16 0.86; O 133: 0.97 2.47 1.99; Ga 36: 3.17 -0.01 1.55; Ga 67: 2.06 -2.83 -1.01; Ga 21: 2.49 -0.20 -2.71; Ga 44: -0.10 1.54 -3.46; O 156: -1.70 -2.06 -2.69; O 104: 2.35 2.98 -0.38", "atoms": [{"line": "O 1s of atom 104", "is": "the most changed O within 4 Å", "neighbours_(and_how_many_O_each_metal_has)": "Ga at 1.86 Å (5 O), Ga at 1.87 Å (4 O), Ga at 1.90 Å (5 O)", "from_the_defect_Å": 3.82, "in_the_perfect_film": "Ga at 1.88 Å (5 O), Ga at 1.91 Å (5 O), Ga at 1.95 Å (5 O)", "moved_from_there_Å": 0.3, "initial-state_shift_in_r²SCAN_eV": 0.48, "of_which_the_change_from_the_perfect_film_eV": 0.6, "shift_with_the_hole_eV": {"r²SCAN": 0.55, "LAK": 0.57, "HSE06": 0.58}}, {"line": "Ga 2p of atom 38", "is": "a metal with a share of the trapped electrons", "neighbours": "O at 1.88, 1.91 and 2.11 Å; nearest metal Ga at 2.44 Å", "from_the_defect_Å": 1.47, "in_the_perfect_film": "O at 1.83, 1.85, 1.87 and 1.97 Å; nearest metal Ga at 3.08 Å", "moved_from_there_Å": 0.52, "s_electrons_gained_in_r²SCAN": 0.14, "initial-state_shift_in_r²SCAN_eV": 0.12, "of_which_the_change_from_the_perfect_film_eV": -0.13, "shift_with_the_hole_eV": {"r²SCAN": -0.35, "LAK": -0.39, "HSE06": -0.38}}, {"line": "Ga 2p of atom 66", "is": "a metal with a share of the trapped electrons", "neighbours": "O at 1.92, 1.93, 2.00 and 2.15 Å; nearest metal Ga at 2.44 Å", "from_the_defect_Å": 1.85, "in_the_perfect_film": "O at 1.88, 1.90, 1.92, 1.96 and 2.02 Å; nearest metal Ga at 2.77 Å", "moved_from_there_Å": 0.18, "s_electrons_gained_in_r²SCAN": 0.11, "initial-state_shift_in_r²SCAN_eV": -0.13, "of_which_the_change_from_the_perfect_film_eV": -0.17, "shift_with_the_hole_eV": {"r²SCAN": -0.6, "LAK": -0.65, "HSE06": -0.67}}], "other_atoms_within_4_Å": {"columns": "the atom (and its neighbours), its distance from the defect in Å, its initial-state shift in r²SCAN, and the change in that from the perfect film, in eV", "rows": ["O 77 (Ga2, was Ga3) 1.82 -0.38 0.32", "Ga 62 (4 O, was 5 O) 2.13 0.25 0.32", "O 81 (InGa2) 2.61 -0.15 0.10", "O 178 (Ga3) 2.65 0.04 -0.54", "O 161 (Ga3) 2.69 -0.10 -0.15", "O 95 (Ga3) 2.98 0.55 0.35", "O 79 (InGa3, was InGa2) 3.02 -0.28 0.04", "O 72 (Ga3) 3.15 -0.49 -0.20", "O 82 (InGa2) 3.17 -0.17 -0.15", "O 119 (Ga3) 3.17 -0.06 -0.05", "Ga 41 (4 O) 3.18 0.19 -0.07", "O 133 (InGa2) 3.32 -0.32 0.00", "Ga 36 (4 O) 3.53 0.34 0.23", "Ga 67 (4 O) 3.64 -0.16 -0.09", "Ga 21 (5 O) 3.69 -0.20 -0.06", "Ga 44 (4 O) 3.79 -0.04 0.02", "O 156 (Ga3) 3.79 -0.17 -0.23"]}, "initial-state_shifts_in_r²SCAN_of_the_cell's_107_O": {"mean_change_from_the_perfect_film_of_the_12_within_4_Å_eV": 0.01, "greatest_eV": {"here": 1.0, "at_the_same_sites_in_the_perfect_film": 1.13}, "number_over_+0.8_eV": {"here": 3, "at_the_same_sites_in_the_perfect_film": 2}}, "mean_seconds_for_one_hole_on_16_vCPUs,_with_the_last_two_starting_from_r²SCAN's_orbitals": {"the start in PBEsol": 296, "r²SCAN": 537, "LAK": 601, "HSE06": 3131}, "run_times": ["r²SCAN ground state, with core levels and field gradients, in VASP, 2 runs (179 to 180 atoms): 617 to 622 s each on 16 vCPUs (AMD EPYC, Intel Xeon).", "single points with a core hole in r²SCAN, then LAK, then HSE06, in VASP, 3 runs (179 atoms): 3,538 to 5,348 s each on 16 vCPUs (AMD EPYC, Intel Xeon).", "LAK ground state, with core levels and field gradients, in VASP (179 atoms): 553 s on 16 vCPUs (Intel Xeon).", "HSE06 ground state, with core levels and field gradients, in VASP (179 atoms): 3,569 s on 16 vCPUs (AMD EPYC)."]}